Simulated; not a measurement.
{"formula": "Fe2Ti3P6O24Te", "space_group": "P1", "property": "relaxed structure and formation energy", "method": {"name": "r²SCAN+U (U = 2.5 eV on Fe and 1.4 eV on Ti)", "program": "dft", "known_error": "On oxides and halides with a U in our tests, it missed measured formation enthalpies by 0.03 eV per atom and volumes by 1% on average. Its competing phases and elements may have used any of our builds. Put on one zero, their energies agreed within 0.13 meV per atom in nine of ten, but about one magnetic run in fifty ended in another state."}, "notes": ["A learned potential took the relaxation's first steps, and DFT finished it. No distortion of lower symmetry was looked for, except any that an order of spins or orbitals brings, so the crystal may be unstable against one.", "The values with spin–orbit coupling rest on a further run, with no atom moved and the spins started along c. All the others leave it out.", "The hull is built from a list of measured and predicted phases of these elements, in the same method. Most of those were relaxed by a learned potential and then loosely by DFT, which in a few left the potential's cell as it was.", "The energies of the metals with a U, and of O₂, F₂ and Cl₂, each have a shift that is fitted to measured formation enthalpies.", "A label such as Fe1 counts that element's sites, in the structure's order.", "In our tests on oxides, the gap in r²SCAN with a U missed measured ones by 0.5 eV on average, and was about as often too wide as too narrow.", "r²SCAN+U can choose the wrong magnetic order, or give one to a crystal that really has none.", "With a U, an order of the d orbitals can distort a crystal far more than it really does."], "caution": "Some of these results are doubtful; see the notes after them.", "structure": {"cell": {"a": 8.452, "b": 8.508, "c": 8.532, "alpha": 61.63, "beta": 61.89, "gamma": 61.89}, "sites": [["Fe", "1a", 0, 0, 0], ["Fe", "1a", 0.4969, 0.504, 0.4969], ["Ti", "1a", 0.1396, 0.1406, 0.1373], ["Ti", "1a", 0.3479, 0.3474, 0.352], ["Ti", "1a", 0.6446, 0.6477, 0.6439], ["P", "1a", 0.0628, 0.447, 0.7421], ["P", "1a", 0.2418, 0.9478, 0.5429], ["P", "1a", 0.4429, 0.7433, 0.0639], ["P", "1a", 0.5413, 0.2457, 0.9499], ["P", "1a", 0.7423, 0.0595, 0.4414], ["P", "1a", 0.944, 0.5374, 0.249], ["O", "1a", 0.0564, 0.2587, 0.9021], ["O", "1a", 0.0647, 0.589, 0.8041], ["O", "1a", 0.0762, 0.9395, 0.7392], ["O", "1a", 0.1083, 0.4882, 0.3125], ["O", "1a", 0.1797, 0.9816, 0.3877], ["O", "1a", 0.2512, 0.9019, 0.0561], ["O", "1a", 0.257, 0.414, 0.5858], ["O", "1a", 0.2996, 0.113, 0.5018], ["O", "1a", 0.389, 0.1823, 0.9754], ["O", "1a", 0.3995, 0.7586, 0.5717], ["O", "1a", 0.4051, 0.5824, 0.2523], ["O", "1a", 0.4888, 0.3024, 0.1189], ["O", "1a", 0.5258, 0.6789, 0.8962], ["O", "1a", 0.5696, 0.4063, 0.7636], ["O", "1a", 0.5763, 0.8057, 0.0788], ["O", "1a", 0.5832, 0.2515, 0.4123], ["O", "1a", 0.6732, 0.8975, 0.5033], ["O", "1a", 0.7383, 0.0819, 0.9451], ["O", "1a", 0.7527, 0.5642, 0.4057], ["O", "1a", 0.8055, 0.0513, 0.5868], ["O", "1a", 0.9001, 0.5208, 0.6709], ["O", "1a", 0.9012, 0.0623, 0.2516], ["O", "1a", 0.9415, 0.7334, 0.0847], ["O", "1a", 0.9756, 0.3871, 0.1818], ["Te", "1a", 0.8466, 0.8423, 0.8527]], "relaxed_in": "r²SCAN+U (U = 2.5 eV on Fe and 1.4 eV on Ti)", "before_relaxation": {"source": "a calculated one from the Materials Project", "space_group": "R3", "cell": {"a": 8.817, "c": 20.971}, "sites": [["Fe", "3a", 0, 0, 0], ["Fe", "3a", 0, 0, 0.496], ["Ti", "3a", 0, 0, 0.1406], ["Ti", "3a", 0, 0, 0.3517], ["Ti", "3a", 0, 0, 0.6395], ["P", "9b", 0.0064, 0.7127, 0.247], ["P", "9b", 0.0319, 0.365, 0.4107], ["O", "9b", 0.0032, 0.2147, 0.808], ["O", "9b", 0.0097, 0.1787, 0.4174], ["O", "9b", 0.0181, 0.8193, 0.3065], ["O", "9b", 0.0196, 0.8265, 0.9251], ["O", "9b", 0.1406, 0.4707, 0.3534], ["O", "9b", 0.1429, 0.6738, 0.8528], ["O", "9b", 0.1655, 0.4863, 0.7383], ["O", "9b", 0.1688, 0.6883, 0.2389], ["Te", "3a", 0, 0, 0.8511]]}}, "values": {"formation_energy_eV_per_atom": -2.462, "energy_above_hull_meV_per_atom": 89, "band_gap_eV": 0.76, "gap_is_direct": false, "least_direct_gap_eV": 0.77, "density_g_per_cm3": 3.51, "volume_Å3_per_atom": 12.54, "magnetic_order": "ferrimagnetic", "kind_of_order_is_decided_in_this_method": false, "net_moment_μB_per_formula_unit": 6.0, "formation_energy_with_spin_orbit_eV_per_atom": -2.46, "band_gap_with_spin_orbit_eV": 0.76, "dimensions_of_bonding": 3, "is_polar": true, "nearest_neighbours_Å": {"P–O": 1.5, "Ti–O": 1.89, "Fe–O": 2.08, "O–Te": 2.09}, "neighbours": {"Fe1": "6 O at 2.08 to 2.25 Å", "Fe2": "6 O at 2.15 to 2.30 Å", "Ti1 and Ti3": "6 O at 1.95 to 2.12 Å [TiO₆ octahedron, angles 79 to 103°]", "Ti2": "6 O at 1.89 to 2.03 Å [TiO₆ octahedron, angles 77 to 99°]", "P1, P2, P3, P4, P5 and P6": "4 O at 1.50 to 1.59 Å", "O1, O6, O7, O10, O11, O14, O16, O19 and O22": "1 P at 1.53 to 1.55 Å, 1 Ti at 1.97 to 2.12 Å and 1 Fe at 2.08 to 2.30 Å", "O2, O15 and O20": "1 P at 1.53 to 1.54 Å and 1 Te at 2.14 to 2.23 Å (P–O–Te 123 to 134°)", "O3, O18 and O23": "1 P at 1.59 Å, 1 Te at 2.09 to 2.17 Å and 1 Fe at 2.19 to 2.25 Å", "O4, O5, O8, O9, O12, O13, O17, O21 and O24": "1 P at 1.50 to 1.54 Å and 1 Ti at 1.89 to 2.00 Å (P–O–Ti 147 to 168°)", "Te": "6 O at 2.09 to 2.23 Å"}, "shortest_distances_of_other_pairs_Å": {"Fe–Ti": 2.86}, "lowest_mixture_of_other_formulas": [{"formula": "FeTi4(PO4)6", "space_group": "R-3", "share_of_atoms": 0.517, "formation_energy_eV_per_atom": -2.76, "structure_is_from": "the Materials Project"}, {"formula": "Fe7(PO4)6", "space_group": "P-1", "share_of_atoms": 0.215, "formation_energy_eV_per_atom": -2.199, "structure_is_from": "the Materials Project"}, {"formula": "TiP2O7", "space_group": "P2_1/c", "share_of_atoms": 0.215, "formation_energy_eV_per_atom": -2.761, "structure_is_by_analogy": true}, {"formula": "TiTe3O8", "space_group": "Ia-3", "share_of_atoms": 0.032, "formation_energy_eV_per_atom": -1.714, "structure_is_from": "the Materials Project"}, {"formula": "Te", "share_of_atoms": 0.02}], "energy_above_that_mixture_meV_per_atom": 89}, "notes_on_the_results": {"notes": ["The crystal's relaxation moved far from the starting structure.", "The crystal's relaxation began in space group R3 with 36 atoms in the primitive cell, and didn't keep that symmetry.", "Through its 6 O, Fe1 shares faces with 1 Ti and 1 Te, and corners with 6 P. Through its 6 O, Fe2 shares faces with 2 Ti, and corners with 6 P. Through its 6 O, each Ti shares a face with 1 Fe, and corners with 6 P. Through its 4 O, each P shares corners with 2 Fe, 3 Ti and 1 Te. Through its 6 O, Te shares a face with 1 Fe, and corners with 6 P.", "The formation energy is relative to Fe's fitted energy, Ti's fitted energy, black P (measured enthalpies usually start from red P or else from white P, which lies higher), O₂'s fitted energy and trigonal Te.", "No other structure of this formula was found to lie lower.", "The magnetic order is undecided, since the lowest states are too close to rank with confidence.", "Occupations of the d shells' natural orbitals, out of 1 for each spin, with U = 2.5 eV on Fe and 1.4 eV on Ti: Fe1, majority 1.00 × 2, 0.99 × 3 and minority 0.99, 0.09, 0.07, 0.03, 0.02; Fe2, majority 1.00 × 4, 0.99 and minority 0.99, 0.09, 0.06, 0.04, 0.02; Ti1, majority 0.95, 0.21, 0.20, 0.10 × 2 and minority 0.19 × 2, 0.09 × 2, 0.06; Ti2, majority 0.28, 0.27, 0.17 × 2, 0.16 and minority 0.27 × 2, 0.17, 0.16, 0.13. Other sites are left out.", "The electrons with a U may settle in several states, and this is the lowest that a search found in this cell. The orbitals with a U have less symmetry than the starting structure, and the atoms were free to follow.", "The band gap is indirect, from a point near k = (0.01, 0.25, 0.31) to the zone-boundary point k = (0.5, 0.5, 0.5). Both edges of the gap belong to the minority spin. The least direct gap within one spin lies at the zone-boundary point k = (0, 0.5, 0.5). Here k is in the reciprocal axes of the conventional cell."]}, "run_times": {"relaxation_and_ground_state": ["The learned potential PET-OMat, first guess at the structure, which DFT may not use (36 atoms): 16 s on 4 vCPUs (AMD EPYC).", "r²SCAN+U single point, 2 runs (36 atoms, 3×3×3 k-mesh, spin-polarised): 37 s to 5.4 min each on 16 vCPUs (AMD EPYC).", "r²SCAN+U search for the lowest filling of the orbitals, 3 runs (36 atoms, spin-polarised, light settings): from 2.7 min (8 k-points) to 27 min (9 k-points) on 4 vCPUs (AMD EPYC), summing to 56 min.", "r²SCAN+U single point, 47 runs: from 17 s (36 atoms, 3×3×3 k-mesh, light settings) to 6.4 min (72 atoms, 72 k-points, spin-polarised) on 16 vCPUs (AMD EPYC), summing to 83 min.", "r²SCAN+U relaxation, 10 runs (spin-polarised): from 2.9 min (36 atoms, 108 k-points, 2 steps) to 14 min (36 atoms, 50 k-points, 18 steps) on 16 vCPUs (AMD EPYC), summing to 78 min.", "r²SCAN+U single point with band energies, 3 runs (36 atoms, spin-polarised): from 42 s (3×3×3 k-mesh, bands at 18 k-points) to 3.8 min (144 k-points, bands at 162 k-points) on 16 vCPUs (AMD EPYC), summing to 7.6 min.", "r²SCAN+U+SOC single point with band energies (36 atoms, 3×3×3 k-mesh, bands at 18 k-points): 2.7 min on 16 vCPUs (AMD EPYC).", "Together these used 51 vCPU-hours."]}}